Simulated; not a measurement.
{"material": "Li(110) on TaB(111) (CrB structure)", "family": "metal films on borides", "design": {"metal": "Li(110)", "substrate": "TaB(111)"}, "interface": "Li(110) on TaB(111) (CrB structure)", "metal_structure": "bcc", "model": "A clean film on a clean face, at 0 K. It is strained to a common cell with at least six of its atoms to a layer, and never to a smaller one or a multiple of that, even where the two lattices match, so it usually meets the face at many different sites. The work of adhesion is the work to part them, or twice the metal's surface energy if that is less. The contact angle follows from it by the Young–Dupré equation.", "method": "r²SCAN+rVV10 with PAW at 450 eV, in the DFT code. The learned potential PET-MAD searched for the face's reconstruction and the film's placing, and DFT relaxed the lowest that it found, with the ceramic's lower half held and the film's outer layers rigid. There is no dipole correction. Each material's crystal and surface energy, and an insulator's band edges, were calculated once beforehand, and aren't among this design's timed runs.", "check_against_measurements": {"summary": "The work of adhesion was compared with published wetting, mostly read at second hand (Samsonov 1973, Passerone 2006 and 2007, and others). Nearly all is of liquid drops, whose works were divided by 0.78, the median ratio of the liquids' measured tensions to the calculated surface energies. On 18 pairs, changes were 1.21 J/m² off, against 1.36 for predicting none. All 18 were calculated to wet fully, though 13 were measured at over 90°, perhaps on oxidised faces. Each value is then twice the metal's surface energy, whatever the substrate. With one disputed pair, Cu on TiB₂, the method is no better than predicting no change. The height is unchecked. Those pairs are all on TiB₂, ZrB₂ and HfB₂, so the other borides are unchecked, as are films of Sb, Bi and compounds.", "properties": {"work of adhesion": {"bar": "missed, with an error in a change of 1.21 J/m² where at most 0.45 was allowed, and 55% of signs right where 80% were needed", "least_change_taken_as_resolved": "1.3 J/m²"}}}, "caution": "Some of these results are doubtful; see the notes after them.", "work_of_adhesion_J_per_m2": 1.1, "work_to_part_J_per_m2": 2.26, "work_to_part_before_sides_relax_J_per_m2": 2.6, "work_to_part_by_PET_MAD_J_per_m2": 2.21, "given_back_as_sides_relax_J_per_m2": {"film": 0.28, "ceramic": 0.05}, "contact_angle_degrees": 0, "metal_surface_energy_J_per_m2": 0.55, "ceramic_surface_energy_mean_of_both_faces_J_per_m2": 3.65, "first_layer_above_highest_ceramic_atom_angstrom": 1.82, "first_layer_to_nearest_ceramic_atom": {"Li–B": {"least_angstrom": 2.22, "mean_angstrom": 2.34, "film_atoms": 12, "film_atoms_near_the_least": 11, "near_means_within_angstrom": 0.35}, "Li–Ta": {"least_angstrom": 2.81, "mean_angstrom": 2.89, "film_atoms": 12, "film_atoms_near_the_least": 12, "near_means_within_angstrom": 0.35}}, "in_the_top_angstrom_of_a_cell_of_the_bare_face": "2 B and 2 Ta", "area_angstrom2": 101.7, "film_principal_strains": [0.0184, -0.0246], "angle_as_laid_between_film_shortest_in_plane_bond_and_face_shortest_repeat_degrees": 29.5, "k_mesh": [3, 2, 1], "crystals": ["TaB is indexed in Cmcm, with a = 3.272 Å, b = 8.666 Å, c = 3.150 Å, as DFT relaxed it. It started from the Crystallography Open Database's entry 2310099, which PET-MAD relaxed first."], "structure_relaxed_by_PET_MAD": {"cell_angstrom": [[2.32, -8.785, 0.0], [10.419, 4.393, 0.0], [0.0, 0.0, 27.653]], "elements": ["B", "B", "B", "B", "B", "Ta", "Ta", "Ta", "Ta", "Ta", "Ta", "Ta", "Ta", "Ta", "Ta", "B", "B", "B", "B", "B", "B", "B", "B", "B", "B", "Ta", "Ta", "Ta", "Ta", "Ta", "Ta", "Ta", "Ta", "Ta", "Ta", "B", "B", "B", "B", "B", "B", "B", "B", "B", "B", "Ta", "Ta", "Ta", "Ta", "Ta", "Ta", "Ta", "Ta", "Ta", "Ta", "B", "B", "B", "B", "B", "B", "B", "B", "B", "B", "Ta", "Ta", "Ta", "Ta", "Ta", "Ta", "Ta", "Ta", "Ta", "Ta", "B", "B", "B", "B", "B", "Li", "Li", "Li", "Li", "Li", "Li", "Li", "Li", "Li", "Li", "Li", "Li", "Li", "Li", "Li", "Li", "Li", "Li", "Li", "Li", "Li", "Li", "Li", "Li", "Li", "Li", "Li", "Li", "Li", "Li", "Li", "Li", "Li", "Li", "Li", "Li", "Li", "Li", "Li", "Li", "Li", "Li", "Li", "Li", "Li", "Li", "Li", "Li"], "positions_angstrom": [[4.695, -0.462, 5.5], [10.482, 3.931, 5.5], [8.171, -4.854, 5.5], [3.539, -4.854, 5.5], [9.326, -0.462, 5.5], [8.123, -2.515, 5.654], [3.491, -2.515, 5.654], [9.279, 1.878, 5.654], [4.647, 1.878, 5.654], [2.335, -6.908, 5.654], [5.826, -4.24, 6.122], [1.194, -4.24, 6.122], [6.982, 0.153, 6.122], [2.35, 0.153, 6.122], [10.457, -4.24, 6.122], [5.732, -1.862, 6.036], [1.1, -1.862, 6.036], [6.888, 2.531, 6.036], [4.576, -6.254, 6.036], [10.364, -1.862, 6.036], [4.718, -2.756, 7.627], [10.505, 1.636, 7.627], [5.873, 1.636, 7.627], [3.562, -7.149, 7.627], [9.349, -2.756, 7.627], [4.613, -0.377, 7.821], [10.4, 4.016, 7.821], [8.089, -4.769, 7.821], [3.457, -4.769, 7.821], [9.245, -0.377, 7.821], [6.968, -2.131, 8.265], [2.336, -2.131, 8.265], [8.124, 2.262, 8.265], [5.812, -6.524, 8.265], [11.6, -2.131, 8.265], [5.698, -4.145, 8.452], [11.485, 0.248, 8.452], [6.853, 0.248, 8.452], [2.222, 0.248, 8.452], [10.329, -4.145, 8.452], [5.879, -0.638, 9.856], [1.249, -0.637, 9.845], [9.354, -5.032, 9.857], [4.728, -5.029, 9.841], [10.509, -0.638, 9.848], [4.616, -2.652, 10.032], [10.396, 1.738, 10.031], [5.771, 1.738, 10.036], [3.46, -7.045, 10.025], [9.242, -2.656, 10.038], [6.972, -4.406, 10.446], [2.339, -4.403, 10.436], [8.121, -0.016, 10.467], [3.499, -0.011, 10.441], [11.598, -4.407, 10.466], [6.862, -2.025, 10.663], [2.233, -2.026, 10.648], [8.016, 2.364, 10.667], [5.712, -6.418, 10.651], [11.491, -2.027, 10.646], [5.881, -2.919, 12.146], [1.253, -2.904, 12.111], [7.04, 1.474, 12.131], [4.732, -7.298, 12.115], [10.518, -2.909, 12.131], [5.756, -0.549, 12.216], [1.148, -0.543, 12.183], [9.246, -4.942, 12.222], [4.6, -4.943, 12.181], [10.408, -0.541, 12.196], [8.124, -2.294, 12.648], [3.479, -2.288, 12.634], [9.28, 2.106, 12.642], [6.956, -6.671, 12.65], [2.334, -6.676, 12.603], [6.902, -4.309, 12.757], [2.272, -4.301, 12.738], [8.059, 0.073, 12.83], [3.422, 0.092, 12.748], [11.559, -4.306, 12.827], [13.011, -4.308, 14.786], [13.2, -0.531, 14.802], [13.939, -7.154, 14.375], [16.822, -4.785, 14.792], [15.132, -2.685, 14.368], [15.918, 1.035, 14.42], [19.551, -2.97, 14.41], [18.297, -0.146, 14.77], [19.706, -5.626, 14.987], [22.039, -4.37, 14.815], [21.155, -0.872, 14.922], [20.899, 1.709, 14.395], [12.587, -6.522, 17.028], [11.904, -3.49, 17.333], [11.237, -0.599, 17.16], [15.959, -7.017, 16.783], [14.908, -4.232, 17.231], [14.394, -1.282, 17.278], [18.066, -4.651, 17.362], [17.16, -2.035, 16.543], [16.574, 1.161, 17.318], [20.877, -4.414, 17.449], [19.928, -1.555, 17.318], [19.4, 1.54, 16.918], [13.839, -5.278, 19.696], [13.066, -2.35, 19.696], [14.612, -8.207, 19.696], [16.83, -5.644, 19.696], [16.057, -2.716, 19.696], [15.284, 0.212, 19.696], [19.049, -3.082, 19.696], [18.275, -0.154, 19.696], [19.822, -6.01, 19.696], [22.04, -3.448, 19.696], [21.267, -0.52, 19.696], [20.493, 2.409, 19.696], [12.73, -6.56, 22.153], [11.956, -3.631, 22.153], [11.183, -0.703, 22.153], [15.721, -6.926, 22.153], [14.948, -3.997, 22.153], [14.175, -1.069, 22.153], [17.94, -4.363, 22.153], [17.166, -1.435, 22.153], [16.393, 1.494, 22.153], [20.931, -4.729, 22.153], [20.158, -1.801, 22.153], [19.384, 1.128, 22.153]]}, "structure_relaxed_by_DFT": {"cell_angstrom": [[2.32, -8.785, 0.0], [10.419, 4.393, 0.0], [0.0, 0.0, 27.653]], "elements": ["B", "B", "B", "B", "B", "Ta", "Ta", "Ta", "Ta", "Ta", "Ta", "Ta", "Ta", "Ta", "Ta", "B", "B", "B", "B", "B", "B", "B", "B", "B", "B", "Ta", "Ta", "Ta", "Ta", "Ta", "Ta", "Ta", "Ta", "Ta", "Ta", "B", "B", "B", "B", "B", "B", "B", "B", "B", "B", "Ta", "Ta", "Ta", "Ta", "Ta", "Ta", "Ta", "Ta", "Ta", "Ta", "B", "B", "B", "B", "B", "B", "B", "B", "B", "B", "Ta", "Ta", "Ta", "Ta", "Ta", "Ta", "Ta", "Ta", "Ta", "Ta", "B", "B", "B", "B", "B", "Li", "Li", "Li", "Li", "Li", "Li", "Li", "Li", "Li", "Li", "Li", "Li", "Li", "Li", "Li", "Li", "Li", "Li", "Li", "Li", "Li", "Li", "Li", "Li", "Li", "Li", "Li", "Li", "Li", "Li", "Li", "Li", "Li", "Li", "Li", "Li", "Li", "Li", "Li", "Li", "Li", "Li", "Li", "Li", "Li", "Li", "Li", "Li"], "positions_angstrom": [[4.695, -0.462, 5.5], [10.482, 3.931, 5.5], [8.171, -4.854, 5.5], [3.539, -4.854, 5.5], [9.326, -0.462, 5.5], [8.123, -2.515, 5.654], [3.491, -2.515, 5.654], [9.279, 1.878, 5.654], [4.647, 1.878, 5.654], [2.335, -6.908, 5.654], [5.826, -4.24, 6.122], [1.194, -4.24, 6.122], [6.982, 0.153, 6.122], [2.35, 0.153, 6.122], [10.457, -4.24, 6.122], [5.732, -1.862, 6.036], [1.1, -1.862, 6.036], [6.888, 2.531, 6.036], [4.576, -6.254, 6.036], [10.364, -1.862, 6.036], [4.718, -2.756, 7.627], [10.505, 1.636, 7.627], [5.873, 1.636, 7.627], [3.562, -7.149, 7.627], [9.349, -2.756, 7.627], [4.613, -0.377, 7.821], [10.4, 4.016, 7.821], [8.089, -4.769, 7.821], [3.457, -4.769, 7.821], [9.245, -0.377, 7.821], [6.968, -2.131, 8.265], [2.336, -2.131, 8.265], [8.124, 2.262, 8.265], [5.812, -6.524, 8.265], [11.6, -2.131, 8.265], [5.698, -4.145, 8.452], [11.485, 0.248, 8.452], [6.853, 0.248, 8.452], [2.222, 0.248, 8.452], [10.329, -4.145, 8.452], [5.873, -0.64, 9.846], [1.244, -0.638, 9.835], [9.349, -5.033, 9.85], [4.723, -5.03, 9.831], [10.505, -0.639, 9.842], [4.605, -2.65, 10.026], [10.387, 1.742, 10.028], [5.76, 1.742, 10.033], [3.45, -7.042, 10.023], [9.233, -2.651, 10.036], [6.962, -4.397, 10.448], [2.331, -4.394, 10.441], [8.11, -0.005, 10.471], [3.49, -0.001, 10.446], [11.588, -4.394, 10.47], [6.852, -2.021, 10.655], [2.225, -2.02, 10.641], [8.008, 2.37, 10.659], [5.704, -6.414, 10.647], [11.486, -2.02, 10.646], [5.862, -2.92, 12.144], [1.24, -2.906, 12.118], [7.023, 1.471, 12.145], [4.717, -7.298, 12.122], [10.499, -2.911, 12.152], [5.751, -0.55, 12.199], [1.14, -0.54, 12.168], [9.239, -4.942, 12.206], [4.596, -4.939, 12.167], [10.402, -0.541, 12.186], [8.105, -2.286, 12.64], [3.467, -2.269, 12.625], [9.268, 2.115, 12.631], [6.945, -6.656, 12.645], [2.319, -6.662, 12.61], [6.889, -4.301, 12.76], [2.27, -4.29, 12.748], [8.051, 0.081, 12.834], [3.415, 0.108, 12.757], [11.553, -4.3, 12.833], [13.046, -4.361, 14.795], [13.268, -0.458, 14.814], [13.933, -7.162, 14.369], [16.78, -4.811, 14.829], [15.123, -2.699, 14.358], [15.916, 1.086, 14.393], [19.536, -2.951, 14.398], [18.283, -0.14, 14.787], [19.71, -5.583, 15.004], [22.059, -4.356, 14.82], [21.127, -0.868, 14.923], [20.886, 1.73, 14.404], [12.573, -6.532, 17.042], [11.905, -3.474, 17.293], [11.248, -0.617, 17.15], [15.896, -7.013, 16.919], [14.907, -4.221, 17.257], [14.359, -1.307, 17.267], [18.073, -4.6, 17.362], [17.14, -1.994, 16.566], [16.52, 1.202, 17.288], [20.908, -4.463, 17.45], [19.936, -1.588, 17.305], [19.375, 1.497, 16.954], [13.841, -5.276, 19.675], [13.068, -2.348, 19.675], [14.614, -8.205, 19.675], [16.832, -5.642, 19.675], [16.059, -2.714, 19.675], [15.286, 0.215, 19.675], [19.051, -3.08, 19.675], [18.277, -0.152, 19.675], [19.824, -6.008, 19.675], [22.042, -3.446, 19.675], [21.269, -0.518, 19.675], [20.495, 2.411, 19.675], [12.732, -6.557, 22.131], [11.958, -3.629, 22.131], [11.185, -0.701, 22.131], [15.723, -6.923, 22.131], [14.95, -3.995, 22.131], [14.177, -1.067, 22.131], [17.942, -4.361, 22.131], [17.168, -1.433, 22.131], [16.395, 1.496, 22.131], [20.933, -4.727, 22.131], [20.16, -1.799, 22.131], [19.386, 1.13, 22.131]]}, "work_of_adhesion_is_capped": "The calculated work to part is larger than the metal's own work of cohesion, so the work of adhesion is the latter. The work to part is the interface's, and a margin of under about 0.1 J/m² doesn't settle which would break first.", "notes_on_the_results": {"warnings": ["The first layer's atoms have moved sideways against one another by 0.9 Å in rms, so that layer has turned or rearranged under the rest of the film, and the results are for that structure. In PET-MAD this placing takes 2.21 J/m² to part, against a median of 2.21 for all 16."]}, "run_times": ["search of a film's placings with PET-MAD (128 atoms): 89 s on 16 vCPUs (AMD EPYC).", "r²SCAN+rVV10 relaxation of a slab, 5 runs (48 to 128 atoms): 28 to 208 s each on 16 vCPUs (Intel Xeon)."]}